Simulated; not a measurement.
{"formula": "LaPd5Al2", "space_group": "Immm", "property": "electric field gradients and quadrupole couplings", "method": {"name": "r²SCAN", "program": "our DFT code", "known_error": "In our tests on 74 crystals, 83 quadrupole couplings of various elements lay typically 10% from the measured ones, and within 25% four times in five, though small ones can be far off."}, "notes": ["The gradients are for atoms at rest. Vzz is the tensor's principal value of largest size. A coupling is the size of eQVzz/h, for the isotope's tabulated quadrupole moment Q (Stone, IAEA, INDC(NDS)-0833, 2021). A site's number counts its element's sites in the structure's order."], "caution": "Some of these results are doubtful; see the notes after them.", "values": {"sites": {"La": {"Vzz_1e21_V_per_m2": 2.99, "asymmetry": 0.58, "isotope": "139La", "quadrupole_coupling_size_MHz": 14.9, "highest_NQR_line_MHz": 3.08}, "Pd1": {"Vzz_1e21_V_per_m2": -5.17, "asymmetry": 0.63, "isotope": "105Pd", "quadrupole_coupling_size_MHz": 82.5, "highest_NQR_line_MHz": 23.2}, "Pd2": {"Vzz_1e21_V_per_m2": -4.24, "asymmetry": 0.68, "isotope": "105Pd", "quadrupole_coupling_size_MHz": 67.6, "highest_NQR_line_MHz": 18.9}, "Al": {"Vzz_1e21_V_per_m2": 1.52, "asymmetry": 0.6, "Vzz_axis": "along a", "isotope": "27Al", "quadrupole_coupling_size_MHz": 5.39, "highest_NQR_line_MHz": 1.52}}}, "structure": {"cell": {"a": 3.962, "b": 6.97, "c": 10.205}, "sites": [["La", "2a", 0, 0, 0], ["Pd", "2d", 0.5, 0, 0.5], ["Pd", "8l", 0, 0.1981, 0.3546], ["Al", "4j", 0.5, 0, 0.2648]], "relaxed_in": "r²SCAN", "starting_structure": "a calculated one from the Alexandria database"}, "ground_state": {"method": "r²SCAN", "program": "our DFT code", "energy_above_hull_meV_per_atom": 97, "magnetic_order": "none"}, "notes_on_the_results": {"notes": ["By Löwdin's projections, Al's p orbital along the axis of Vzz holds 0.65 electrons, and the two across it 0.74 each on average. These counts move charge from anions to cations, so they compare only between sites with like neighbours, and to about 0.03 electron. In our tests an imbalance of under 0.2 electron followed the gradient poorly.", "The gradient at Pd1 and Pd2 is what is left of large parts that cancel. In our repeats of gradients over 0.3 × 10²¹ V/m² that passed our other checks, our DFT code's and VASP's sizes differed by over a quarter at 3 of 36 sites of Pd and 12 of 55 of Pt.", "At La, Pd1 and Pd2, a coarser mesh of k-points may change the gradient by up to a quarter, or by 0.04 × 10²¹ V/m² where it is small.", "The remaining notes are on the crystal's structure and ground state.", "The crystal lies 97 meV per atom above another structure of this formula, one built by analogy with a form of CePd₅Al₂, in space group I4/mmm."]}, "run_times": {"this_property": ["Our DFT code, r²SCAN single point with electric field gradients, 2 runs (8 atoms): 28 s (3,072 k-points) and 30 s (1,536 k-points) on 16 vCPUs (Intel Xeon).", "Our DFT code, r²SCAN single point (8 atoms, 640 k-points): 43 s on 4 vCPUs (Intel Xeon).", "Together these used 18 vCPU-minutes."]}}